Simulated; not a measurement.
{"formula": "AgAsSe2", "space_group": "R-3m", "property": "the gap in a hybrid made for molecules, with unscreened exchange at long range", "method": {"name": "a long-range corrected hybrid, starting from the crystal as relaxed in r²SCAN", "program": "dft", "settings": {"hybrid": "CAM-B3LYP"}, "run_in": "CAM-B3LYP", "as_run": ["The DFT code calculated the crystal as relaxed in r²SCAN, with no atom moved, in CAM-B3LYP, which has 19% exact exchange at short range and 65% at long range, with parameters fitted to molecules."], "in_general": "CAM-B3LYP (Yanai et al., 2004) and LC-ωPBE (Vydrov and Scuseria, 2006) lack a crystal's screening. Spin–orbit coupling and zero-point motion are left out. Allowing for those, in our tests CAM-B3LYP's gaps were 1 to 3 eV too wide in semiconductors and main-group oxides, and LC-ωPBE's 4 to 5, reaching 5 and 7 with partly filled d shells. CAM-B3LYP was within about 1 eV in alkali halides and alkaline-earth fluorides. The DFT code gives the levels and the moments. Our own scripts find the band edges, taking levels between the k-mesh's points from a like hybrid of shorter range."}, "notes": ["The DFT code calculated the crystal as relaxed in r²SCAN, with no atom moved, in CAM-B3LYP, which has 19% exact exchange at short range and 65% at long range, with parameters fitted to molecules."], "values": {"band_gap_by_CAM-B3LYP_in_eV": 2.46}, "structure": {"cell": {"a": 3.892, "c": 19.619}, "sites": [["Ag", "3a", 0, 0, 0], ["As", "3b", 0, 0, 0.5], ["Se", "6c", 0, 0, 0.2454]], "relaxed_in": "r²SCAN", "starting_structure": "a measured one from the Crystallography Open Database"}, "notes_on_the_results": {"notes": ["Band gap (CAM-B3LYP): 2.46 eV, indirect, from a point near k = (0.21, 0.21, 0) to a point near k = (0, 0.18, 0.35). The least direct gap is 3.36 eV, at a point near k = (0, 0.18, 0.19). r²SCAN's own gap is 0.11 eV, and its least direct gap is 0.94 eV. Here k is in the reciprocal axes of the conventional cell."]}, "run_times": {"this_calculation": ["CAM-B3LYP single point (4 atoms, 196 k-points): 13 s on 16 vCPUs (AMD EPYC).", "The DFT code, double-range-separated hybrid single point with band energies (4 atoms, 196 k-points, bands at 8 k-points): 29 s on 16 vCPUs (AMD EPYC).", "Together these used 11 vCPU-minutes."]}}